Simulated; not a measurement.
{"formula": "MgMnIr4Ga2", "space_group": "P4/mmm", "property": "magnetic ground state among collinear orders", "method": {"name": "r²SCAN", "program": "dft", "known_error": "On metals of V to Ni other than oxides and halides in our tests, it told rightly whether a magnet has a net moment or is an antiferromagnet in 82 of 96, made strong magnets' net moments 14% too large on average, and gave moments to 13 of 22 that have no magnetic order. Its competing phases and elements may have used any of our builds. Put on one zero, their energies agreed within 0.13 meV per atom in nine of ten, but about one magnetic run in fifty ended in another state."}, "notes": ["The moments are spins alone, and a site's is that within a sphere whose radius is about 0.4 of its atom's shortest bond.", "The values with spin–orbit coupling rest on a further run, with no atom moved and the spins started along c. All the others leave it out.", "Plain r²SCAN's moments in the antiferromagnetic metals that we tested were about right where the measured ones are large, but 1 to 2 μB too high where those are about 2 μB or less. Plain r²SCAN also gives moments, small or large, to many metals that have no magnetic order."], "caution": "Some of these results are doubtful; see the notes after them.", "structure": {"cell": {"a": 4.285, "c": 6.06}, "sites": [["Mg", "1a", 0, 0, 0], ["Mn", "1d", 0.5, 0.5, 0.5], ["Ir", "4i", 0, 0.5, 0.255], ["Ga", "1b", 0, 0, 0.5], ["Ga", "1c", 0.5, 0.5, 0]], "relaxed_in": "r²SCAN", "starting_structure": "a calculated one from the Open Quantum Materials Database"}, "values": {"magnetic_order": "antiferromagnetic", "kind_of_order_is_decided_in_this_method": true, "net_moment_μB_per_formula_unit": 0.0, "site_moments_μB": {"Mn": [3.63, -3.63], "Ir": [0.1, -0.1, 0.0]}, "with_spin_orbit": {"sizes_of_spin_moments_μB": {"Mn": 3.6}}, "without_it_on_the_same_k_points": {"sizes_of_spin_moments_μB": {"Mn": 3.63}}, "list_of_orders": [{"order": "the ground state's order (spins opposed in half of the Mn–Mn pairs at 4.28 Å and all at 6.06 Å)", "energy_meV_per_magnetic_atom": -117}, {"order": "spins opposed in half of the Mn–Mn pairs at 4.28 Å and 2/3 at 6.06 Å", "energy_meV_per_magnetic_atom": -65}, {"order": "spins opposed in none of the Mn–Mn pairs at 4.28 Å and 1/3 at 6.06 Å", "energy_meV_per_magnetic_atom": -34}, {"order": "spins opposed in all of the Mn–Mn pairs at 4.28 Å and 1/3 at 6.06 Å", "energy_meV_per_magnetic_atom": -4.2}, {"order": "parallel spins", "energy_meV_per_magnetic_atom": 0}]}, "ground_state": {"method": "r²SCAN", "program": "dft", "energy_above_hull_meV_per_atom": 0}, "notes_on_the_results": {"notes": ["By their coarse meshes of k-points, the list's energies can be several meV off.", "Spins are opposed in half of the Mn–Mn pairs at 4.28 Å and in all at 6.06 Å. The spins form alternating (101) layers, 3.5 Å apart.", "This is the lowest state found from six collinear starts. The list's distances and energies, per Mn, are from rougher runs with fewer k-points, on the structure relaxed from parallel spins. With the two compared states relaxed and with the full k-points, this state lies 130 meV per Mn below parallel spins. The list leaves out further states, from +14.0 up."]}}